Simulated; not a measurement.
{"formula": "Mg2Ru5GaP2", "space_group": "P4/mbm", "property": "plasma frequency and Fermi velocity", "method": {"name": "r²SCAN", "program": "The DFT code and BoltzTraP2 26.3.1", "known_error": "In our tests on 28 metals, its plasma frequencies missed the measured ones by 13% in the median and were mostly too high, most of all in the magnets Fe and FeSn, at 1.7 and 2.6 times the measured."}, "notes": ["BoltzTraP2 interpolated the bands from 1280 irreducible k-points. The sums over the Fermi surface are at 300 K, without spin–orbit coupling. The plasma frequency is Drude's, unscreened. All electrons are taken to have one mean free path λ, which isn't calculated. Correlations that make electrons heavier are left out."], "structure": {"cell": {"a": 9.658, "c": 3.054}, "sites": [["Mg", "4g", 0.1722, 0.6722, 0], ["Ru", "2c", 0, 0.5, 0.5], ["Ru", "8j", 0.0726, 0.2061, 0.5], ["Ga", "2a", 0, 0, 0], ["P", "4g", 0.369, 0.869, 0]], "relaxed_in": "r²SCAN", "starting_structure": "a calculated one from the Alexandria database"}, "values": {"plasma_frequency_eV": 3.88, "rms_fermi_velocity_1e5_m_per_s": 3.96, "resistivity_times_mean_free_path_1e-16_ohm_m2": 14.7, "lowest_plasma_frequency_eV": 3.11, "highest_plasma_frequency_eV": 5.08, "resistivity_times_mean_free_path_along_best_axis_1e-16_ohm_m2": 8.51, "resistivity_times_mean_free_path_along_worst_axis_1e-16_ohm_m2": 23.0}, "ground_state": {"method": "r²SCAN", "program": "dft", "energy_above_hull_meV_per_atom": 0, "magnetic_order": "none"}, "notes_on_the_results": {"notes": ["The plasma frequency is 3.11 eV in the ab plane and 5.08 along c, with a root mean square of 3.88. On their own k-mesh, these sums have 0.52 states per eV and atom at the Fermi level.", "The resistivity times λ is 23.0 × 10⁻¹⁶ Ω m² in the ab plane and 8.51 along c, with a harmonic mean of 14.7."]}, "run_times": {"this_property": ["r²SCAN single point with band energies, 10 runs (20 atoms, 144 k-points): from 11 s (bands at 42 k-points) to 57 s (bands at 320 k-points) on 16 vCPUs (AMD EPYC), summing to 5.5 min.", "BoltzTraP2, band interpolation and Boltzmann transport, 5 runs (20 atoms): from 4 s (14 bands, 42 irreducible k-points) to 16 s (14 bands, 1,280 irreducible k-points) on 4 vCPUs (Intel Xeon), summing to 35 s.", "Together these used 91 vCPU-minutes."]}}